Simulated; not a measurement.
{"series": "Responses to fields and strains: Fluorite oxides with 2 Ca on cation sites and 2 anion vacancies, in a cell of 32 formula units, as a (111) film at -2% strain", "what_changes": "the host", "about": "These values are gathered from the members' own records, and the series may have further members that aren't given here. A pair of members is compared in the methods that have both. The methods disagree on it if two put it in opposite orders, each by more than any stated margin, and it's otherwise too close to tell if one is within that margin. Signs are counted likewise. A percentage is null where the mean size is within the margin. Agreement between methods doesn't show that they're right.", "quantities": [{"quantity": "the polar phase's static permittivity normal to the film", "methods_and_checks": ["DFT, for one domain at 0 K, from structures that the learned potential PET-MAD proposed. Each functional has its own relaxations. Against measurements, the static permittivity of stress-free cells in r²SCAN+rVV10 had errors of −31 to +145% (8 values) in HfO2 and its alloys and −11 to +27% (6 values) in ZrO2 and its alloys."], "members": [{"member": "Hf0.5Zr0.5O2", "r²SCAN+rVV10": 24.2, "r²SCAN": 25.5, "PBEsol": 25.8, "LDA": 24.6}, {"member": "HfO2", "r²SCAN+rVV10": 21.7, "r²SCAN": 22.7, "PBEsol": 23.2, "LDA": 21.8}, {"member": "ZrO2", "note": "No value in r²SCAN+rVV10. It relaxed to a structure nearer to the cubic phase."}], "agreement": {"margin": 0.2, "all methods": {"on_each_member's_sign": {"agree": 2, "disagree": 0}, "on_each_pair's_order": {"agree": 1, "disagree": 0}}, "r²SCAN against r²SCAN+rVV10": {"on_each_member's_sign": {"agree": 2, "disagree": 0}, "on_each_pair's_order": {"agree": 1, "disagree": 0}, "mean_difference": 1.15, "mean_absolute_difference_as_percent_of_the_mean_size": 5.0, "mean_absolute_difference_in_changes_between_members_as_percent_of_their_mean_size": 12.0}, "PBEsol against r²SCAN+rVV10": {"on_each_member's_sign": {"agree": 2, "disagree": 0}, "on_each_pair's_order": {"agree": 1, "disagree": 0}, "mean_difference": 1.55, "mean_absolute_difference_as_percent_of_the_mean_size": 6.8, "mean_absolute_difference_in_changes_between_members_as_percent_of_their_mean_size": 4.0}, "LDA against r²SCAN+rVV10": {"on_each_member's_sign": {"agree": 2, "disagree": 0}, "on_each_pair's_order": {"agree": 1, "disagree": 0}, "mean_difference": 0.25, "mean_absolute_difference_as_percent_of_the_mean_size": 1.1, "mean_absolute_difference_in_changes_between_members_as_percent_of_their_mean_size": 12.0}}}, {"quantity": "the polar phase's e33, in C/m²", "methods_and_checks": ["DFT, for one domain at 0 K, from structures that the learned potential PET-MAD proposed. Each functional has its own relaxations. Signs are for an axis along the polarisation, as counted from the fluorite structure. This quantity wasn't checked against measurements in HfO2 or ZrO2."], "members": [{"member": "Hf0.5Zr0.5O2", "r²SCAN": -1.54, "PBEsol": -1.67, "LDA": -2.06}, {"member": "HfO2", "r²SCAN": -1.39, "PBEsol": -1.5, "LDA": -1.73}, {"member": "ZrO2", "note": "No value in r²SCAN+rVV10. It relaxed to a structure nearer to the cubic phase."}]}, {"quantity": "the polar phase's d33 with its plane clamped, in pm/V", "methods_and_checks": ["DFT, for one domain at 0 K, from structures that the learned potential PET-MAD proposed. Each functional has its own relaxations. Signs are for an axis along the polarisation, as counted from the fluorite structure. This quantity wasn't checked against measurements in HfO2 or ZrO2."], "members": [{"member": "Hf0.5Zr0.5O2", "r²SCAN": -5.83, "PBEsol": -4.98, "LDA": -4.34}, {"member": "HfO2", "r²SCAN": -4.31, "PBEsol": -3.84, "LDA": -3.17}, {"member": "ZrO2", "note": "No value in r²SCAN+rVV10. It relaxed to a structure nearer to the cubic phase."}]}, {"quantity": "the tetragonal phase's static permittivity normal to the film, with its fourfold axis at about 55° to the film's normal", "methods_and_checks": ["DFT, for one domain at 0 K, from structures that the learned potential PET-MAD proposed. Each functional has its own relaxations. Against measurements, the static permittivity of stress-free cells in r²SCAN+rVV10 had errors of −31 to +145% (8 values) in HfO2 and its alloys and −11 to +27% (6 values) in ZrO2 and its alloys."], "members": [{"member": "Hf0.5Zr0.5O2", "note": "In every method the tetragonal cell has distorted with the cell's own period, and only 22 to 36% of the Hf and Zr that could have eight bonds keep them. That can halve its permittivity.", "r²SCAN+rVV10": 26.4, "r²SCAN": 27.3, "PBEsol": 27.4, "LDA": 29.2}, {"member": "HfO2", "note": "In every method the tetragonal cell has distorted with the cell's own period, and only 22 to 27% of the Hf and Zr that could have eight bonds keep them. That can halve its permittivity.", "r²SCAN+rVV10": 24.1, "r²SCAN": 25.5, "PBEsol": 25.7, "LDA": 24.2}, {"member": "ZrO2", "note": "In every method the tetragonal cell has distorted with the cell's own period, and only 58% of the Hf and Zr that could have eight bonds keep them. That can halve its permittivity.", "r²SCAN+rVV10": 37.2, "r²SCAN": 40.0, "PBEsol": 40.8}], "agreement": {"margin": 0.4, "all methods": {"on_each_member's_sign": {"agree": 3, "disagree": 0}, "on_each_pair's_order": {"agree": 3, "disagree": 0}}, "r²SCAN against r²SCAN+rVV10": {"on_each_member's_sign": {"agree": 3, "disagree": 0}, "on_each_pair's_order": {"agree": 3, "disagree": 0}, "mean_difference": 1.7, "mean_absolute_difference_as_percent_of_the_mean_size": 5.8, "mean_absolute_difference_in_changes_between_members_as_percent_of_their_mean_size": 14.5}, "PBEsol against r²SCAN+rVV10": {"on_each_member's_sign": {"agree": 3, "disagree": 0}, "on_each_pair's_order": {"agree": 3, "disagree": 0}, "mean_difference": 2.07, "mean_absolute_difference_as_percent_of_the_mean_size": 7.1, "mean_absolute_difference_in_changes_between_members_as_percent_of_their_mean_size": 19.8}, "LDA against r²SCAN+rVV10": {"on_each_member's_sign": {"agree": 2, "disagree": 0}, "on_each_pair's_order": {"agree": 1, "disagree": 0}, "mean_difference": 1.45, "mean_absolute_difference_as_percent_of_the_mean_size": 5.7, "mean_absolute_difference_in_changes_between_members_as_percent_of_their_mean_size": 117.4}}}]}